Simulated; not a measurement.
{"series": "SiCl(CH3)3*, on the clean faces of conductors", "what_changes": "the face", "about": "These values are gathered from the members' own records, and the series may have further members that aren't given here. A pair of members is compared in the methods that have both. The methods disagree on it if two put it in opposite orders, each by more than any stated margin, and it's otherwise too close to tell if one is within that margin. Signs are counted likewise. A percentage is null where the mean size is within the margin. Agreement between methods doesn't show that they're right.", "quantities": [{"quantity": "the energy of SiCl(CH3)3(g) → SiCl(CH3)3*, in eV", "methods_and_checks": ["Plane-wave PAW DFT. rev-vdW-DF2 made the structures and vibrations, from starts that learned potentials proposed, and r²SCAN+rVV10, optB88-vdW and RPBE are single points on those structures. optB88-vdW is close kin to rev-vdW-DF2, so their agreement shows little, and RPBE has no dispersion, so it binds large fragments too weakly. A star marks what is adsorbed. Each fragment is alone in its cell on a clean face, where a film that grows is crowded and rough. Energies are electronic, with no zero-point energy unless they say so. Against 9 binding energies of H, O and small molecules on Ru, Rh and Ir, derived from measurements, the mean absolute error was 0.33 eV (29% of the mean size) in rev-vdW-DF2, 0.49 (43%) in r²SCAN+rVV10, 0.33 (29%) in optB88-vdW and 0.29 (25%) in RPBE. In rev-vdW-DF2, all of them were too strong. RPBE's error is mostly that of NH₃ and two alkanes, which it binds too weakly or not at all. In rev-vdW-DF2, 7 differences between them of over 0.2 eV (0.61 on average) were 25% off, and 100% had the right sign. So rev-vdW-DF2 missed our pass mark (0.2 eV and 25%, with differences under 50% off and 85% right in sign). Trends between faces are barely tested. No measured case had a halogen, a precursor or a large ligand, or was on Mo or a compound."], "members": [{"member": "Co(0001)", "rev-vdW-DF2": -0.55, "r²SCAN+rVV10": -0.66, "optB88-vdW": -0.65, "RPBE": 0.33}, {"member": "Cu(111)", "rev-vdW-DF2": -0.44, "r²SCAN+rVV10": -0.59, "optB88-vdW": -0.56, "RPBE": 0.33}, {"member": "Ir(111)", "rev-vdW-DF2": -0.63, "r²SCAN+rVV10": -0.82, "optB88-vdW": -0.71, "RPBE": 0.38}, {"member": "Mo(110)", "rev-vdW-DF2": -0.68, "r²SCAN+rVV10": -0.79, "optB88-vdW": -0.77, "RPBE": 0.2}, {"member": "Ni(111)", "rev-vdW-DF2": -0.57, "r²SCAN+rVV10": -0.7, "optB88-vdW": -0.68, "RPBE": 0.34}, {"member": "Ru(0001)", "rev-vdW-DF2": -0.7, "r²SCAN+rVV10": -0.88, "optB88-vdW": -0.78, "RPBE": 0.27}, {"member": "W(110)", "rev-vdW-DF2": -0.67, "r²SCAN+rVV10": -0.79, "optB88-vdW": -0.74, "RPBE": 0.22}], "agreement": {"margin": 0.05, "all methods but RPBE": {"on_each_member's_sign": {"agree": 7, "disagree": 0}, "on_each_pair's_order": {"agree": 14, "disagree": 0, "too_close_to_tell": 7}}, "all methods": {"on_each_member's_sign": {"agree": 0, "disagree": 7}, "on_each_pair's_order": {"agree": 10, "disagree": 1, "too_close_to_tell": 10}}, "r²SCAN+rVV10 against rev-vdW-DF2": {"on_each_member's_sign": {"agree": 7, "disagree": 0}, "on_each_pair's_order": {"agree": 15, "disagree": 0, "too_close_to_tell": 6}, "mean_difference": -0.141, "mean_absolute_difference_as_percent_of_the_mean_size": 23.3, "mean_absolute_difference_in_changes_between_members_as_percent_of_their_mean_size": 36.0}, "optB88-vdW against rev-vdW-DF2": {"on_each_member's_sign": {"agree": 7, "disagree": 0}, "on_each_pair's_order": {"agree": 14, "disagree": 0, "too_close_to_tell": 7}, "mean_difference": -0.0929, "mean_absolute_difference_as_percent_of_the_mean_size": 15.3, "mean_absolute_difference_in_changes_between_members_as_percent_of_their_mean_size": 20.2}, "RPBE against rev-vdW-DF2": {"on_each_member's_sign": {"agree": 0, "disagree": 7}, "on_each_pair's_order": {"agree": 10, "disagree": 0, "too_close_to_tell": 11}, "mean_difference": 0.901, "mean_absolute_difference_as_percent_of_the_mean_size": 148.8, "mean_absolute_difference_in_changes_between_members_as_percent_of_their_mean_size": 81.6}}}]}